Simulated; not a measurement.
{"formula": "Cu6GaSn", "space_group": "P-6m2", "property": "plasma frequency and Fermi velocity", "method": {"name": "r²SCAN", "program": "The DFT code and BoltzTraP2 26.3.1", "known_error": "In our tests on 28 metals, its plasma frequencies missed the measured ones by 13% in the median and were mostly too high, most of all in the magnets Fe and FeSn, at 1.7 and 2.6 times the measured."}, "notes": ["BoltzTraP2 interpolated the bands from 976 irreducible k-points. The sums over the Fermi surface are at 300 K, without spin–orbit coupling. The plasma frequency is Drude's, unscreened. All electrons are taken to have one mean free path λ, which isn't calculated. Correlations that make electrons heavier are left out.", "The remaining notes are on the crystal's structure and ground state.", "r²SCAN puts grey tin, the reference for Sn, about 0.1 eV per atom too far below white tin, the metal (against the real difference in Mehl et al., arXiv:2010.07168). So a metal's formation energy can be about 0.1 eV too high for each Sn atom, as our fit to measured intermetallics also finds, with a wide scatter. That changes its energy above the hull only where elemental Sn is a competing phase."], "values": {"plasma_frequency_eV": 7.77, "rms_fermi_velocity_1e5_m_per_s": 10.3, "resistivity_times_mean_free_path_1e-16_ohm_m2": 8.59, "lowest_plasma_frequency_eV": 7.6, "highest_plasma_frequency_eV": 8.1, "resistivity_times_mean_free_path_along_best_axis_1e-16_ohm_m2": 8.05, "resistivity_times_mean_free_path_along_worst_axis_1e-16_ohm_m2": 8.89}, "structure": {"cell": {"a": 5.352, "c": 4.231}, "sites": [["Cu", "3j", 0.5096, 0.4904, 0], ["Cu", "3k", 0.8321, 0.1679, 0.5], ["Ga", "1a", 0, 0, 0], ["Sn", "1d", "1/3", "2/3", 0.5]], "relaxed_in": "r²SCAN", "starting_structure": "a calculated one from the Alexandria database"}, "ground_state": {"method": "r²SCAN", "program": "dft", "energy_above_hull_meV_per_atom": 39, "magnetic_order": "none"}, "notes_on_the_results": {"notes": ["The plasma frequency is 7.60 eV in the ab plane and 8.10 along c, with a root mean square of 7.77. On their own k-mesh, these sums have 0.29 states per eV and atom at the Fermi level.", "The resistivity times λ is 8.89 × 10⁻¹⁶ Ω m² in the ab plane and 8.05 along c, with a harmonic mean of 8.59."]}, "run_times": {"this_property": ["r²SCAN single point with band energies, 2 runs (8 atoms, 576 k-points): 18 s (bands at 72 k-points) and 28 s (bands at 171 k-points) on 4 vCPUs (AMD EPYC).", "r²SCAN single point with band energies, 5 runs (8 atoms, 576 k-points): from 14 s (bands at 396 k-points) to 34 s (bands at 976 k-points) on 16 vCPUs (AMD EPYC), summing to 98 s.", "BoltzTraP2, band interpolation and Boltzmann transport, 4 runs (8 atoms, 5 bands): from 11 s (72 irreducible k-points) to 16 s (976 irreducible k-points) on 4 vCPUs (AMD EPYC), summing to 52 s.", "Together these used 33 vCPU-minutes."]}}